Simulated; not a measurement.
{"formula": "CuBeGaSe3", "space_group": "Cm", "property": "point defect", "of": {"defect": "interstitial H"}, "method": {"name": "HSE06 supercell at one k-point, with the atoms held where r²SCAN left them after a search in PBEsol, and corrected for its size", "program": "VASP 6.6.1, with our DFT code for the band gap and the permittivities, and pydefect 0.10.1 for the correction", "known_error": "Hydrogen's levels were 0.09 eV from measured ones on average in eight semiconductors."}, "notes": ["Charges from +1 to −1 were calculated, in a supercell of 54 atoms whose images lie 11.5 Å apart. There, at one mean-value k-point, away from Γ, VASP relaxed twelve defect structures with PBEsol, and then, with r²SCAN, the best at each charge that the defect held. A relaxation stops, often at its first step in the second functional, once it is predicted to gain under 4 meV more in the first or 8 meV in the second, and that gain is counted. One that runs out of steps may have up to 50 meV left. The size correction (after Kumagai and Oba) uses a static permittivity of 9.7 to 10.3 by axis.", "Only its likeliest places were calculated, so a lower one may have been missed. Only the nearest neighbours are listed, so longer bonds may be left out.", "The remaining notes are on the crystal's structure and ground state.", "r²SCAN puts Cu's and Ag's filled d levels too high, so such a compound's gap is typically 0.6 to 1.1 eV too narrow, and can close."], "caution": "Some of these results are doubtful; see the notes after them.", "structure": {"cell": {"a": 12.736, "b": 3.841, "c": 5.482, "beta": 115.42}, "sites": [["Cu", "2a", 0, 0, 0], ["Be", "2a", 0.3395, 0, 0.3417], ["Ga", "2a", 0.6694, 0, 0.6829], ["Se", "2a", 0.1771, 0, 0.4139], ["Se", "2a", 0.4933, 0, 0.7338], ["Se", "2a", 0.8373, 0, 0.1153]], "relaxed_in": "r²SCAN", "starting_structure": "a calculated one, made by putting other elements into a structure from the Materials Project or the Crystallography Open Database and relaxing it with the learned potential PET-OMat"}, "values": {"host_band_gap_eV": 1.79, "stable_charges": [1, -1], "transition_levels": [{"charges": "+1/-1", "above_valence_band_eV": 0.7, "below_conduction_band_eV": 1.09}]}, "ground_state": {"method": "r²SCAN", "program": "our DFT code", "energy_above_hull_meV_per_atom": 27, "magnetic_order": "none"}, "notes_on_the_results": {"notes": ["VASP then ran HSE06 on three of the defect's structures and on the perfect cell, with the atoms held. Those are the states that were stable in r²SCAN or might become so, and the hybrid hasn't tested any other charge. The valence-band top is the perfect cell's highest level, moved by r²SCAN's step from its k-point to the true top, and the gap of 1.8 eV is HSE06's by our DFT code.", "As the Fermi level rises through the gap, the defect's charge goes from +1 to −1. (+1/−1) lies 0.70 eV above the valence-band top and 1.09 eV below the conduction-band bottom. It takes more than one electron at once (negative U), and there the charge 0 lies 0.58 eV higher by a hydrogen-like estimate.", "Counting from the valence-band top, the study from r²SCAN's energies, in the same gap, has (+1/−1) at 0.64 eV.", "At a charge of +1, it has 1 Se at 1.55 Å and 1 Cu at 1.79 Å. At a charge of −1, it has 2 Ga at 1.71 to 1.74 Å.", "At a charge of +1, HSE06 leaves a force of 0.8 eV/Å, net of any in the perfect cell, on an atom, so that state might gain up to some tenths of an eV by relaxing."]}, "run_times": {"this_property": ["Our DFT code, r²SCAN single point (6 atoms, 72 k-points): 5 s on 4 vCPUs (AMD EPYC 9R45).", "Our DFT code, HSE06 single point with band energies (6 atoms, 135 k-points, bands at 4 k-points): 91 s on 16 vCPUs (AMD EPYC).", "Our DFT code, r²SCAN single point with band energies (6 atoms, 144 k-points, bands at 4 k-points): 9 s on 4 vCPUs (AMD EPYC).", "Our DFT code, r²SCAN DFPT Γ-point phonons, permittivity and Born charges with their ground state (6 atoms, 192 k-points, 1,296-point k-mesh for the density and further k-points of its own for the field's response): 2.0 min on 16 vCPUs (AMD EPYC).", "pydefect, finite-size charge corrections, 14 runs: 2 to 3 s each on 4 vCPUs (AMD EPYC), summing to 32 s.", "Its runs, timed or not, include those on the perfect crystal, and the semilocal search for the defect's structures."]}}